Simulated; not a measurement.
{"formula": "CaSc3Pd8", "space_group": "R3m", "property": "electric field gradients and quadrupole couplings", "method": {"name": "r²SCAN", "program": "our DFT code", "known_error": "In our tests on 74 crystals, 83 quadrupole couplings of various elements lay typically 10% from the measured ones, and within 25% four times in five, though small ones can be far off."}, "notes": ["The gradients are for atoms at rest. Vzz is the tensor's principal value of largest size. A coupling is the size of eQVzz/h, for the isotope's tabulated quadrupole moment Q (Stone, IAEA, INDC(NDS)-0833, 2021). A site's number counts its element's sites in the structure's order."], "caution": "Some of these results are doubtful; see the notes after them.", "structure": {"cell": {"a": 5.302, "c": 25.983}, "sites": [["Ca", "3a", 0, 0, 0], ["Sc", "3a", 0, 0, 0.1266], ["Sc", "3a", 0, 0, 0.498], ["Sc", "3a", 0, 0, 0.6205], ["Pd", "3a", 0, 0, 0.3121], ["Pd", "3a", 0, 0, 0.8122], ["Pd", "9b", 0.1658, 0.8342, 0.3973], ["Pd", "9b", 0.1677, 0.8323, 0.8939]], "relaxed_in": "r²SCAN", "starting_structure": "a guess, made by putting other elements into a known structure and scaling its cell"}, "values": {"sites": {"Ca": {"Vzz_1e21_V_per_m2": 0.12, "asymmetry": 0.0, "isotope": "43Ca", "quadrupole_coupling_size_MHz": 0.119, "highest_NQR_line_MHz": 0.025}, "Sc1": {"Vzz_1e21_V_per_m2": 0.08, "asymmetry": 0.0, "Vzz_axis": "along c (towards a neighbouring Ca)", "isotope": "45Sc", "quadrupole_coupling_size_MHz": 0.4, "highest_NQR_line_MHz": 0.086}, "Sc2": {"Vzz_1e21_V_per_m2": -0.48, "asymmetry": 0.0, "Vzz_axis": "along c (towards a neighbouring Sc)", "isotope": "45Sc", "quadrupole_coupling_size_MHz": 2.56, "highest_NQR_line_MHz": 0.55}, "Sc3": {"Vzz_1e21_V_per_m2": 0.31, "asymmetry": 0.0, "Vzz_axis": "along c (towards a neighbouring Sc)", "isotope": "45Sc", "quadrupole_coupling_size_MHz": 1.65, "highest_NQR_line_MHz": 0.354}, "Pd1": {"Vzz_1e21_V_per_m2": -10.8, "asymmetry": 0.0, "isotope": "105Pd", "quadrupole_coupling_size_MHz": 173, "highest_NQR_line_MHz": 51.9}, "Pd2": {"Vzz_1e21_V_per_m2": -8.53, "asymmetry": 0.0, "isotope": "105Pd", "quadrupole_coupling_size_MHz": 136, "highest_NQR_line_MHz": 40.9}, "Pd3": {"Vzz_1e21_V_per_m2": -9.79, "asymmetry": 0.1, "isotope": "105Pd", "quadrupole_coupling_size_MHz": 156, "highest_NQR_line_MHz": 46.8}, "Pd4": {"Vzz_1e21_V_per_m2": -9.42, "asymmetry": 0.22, "isotope": "105Pd", "quadrupole_coupling_size_MHz": 150, "highest_NQR_line_MHz": 44.7}}}, "ground_state": {"method": "r²SCAN", "program": "our DFT code", "energy_above_hull_meV_per_atom": 192, "magnetic_order": "none"}, "notes_on_the_results": {"notes": ["At Sc1, a coarser mesh of k-points changes the gradient by 9%.", "The gradient at Pd1, Pd2, Pd3 and Pd4 is what is left of large parts that cancel. In our repeats of gradients over 0.3 × 10²¹ V/m² that passed our other checks, our DFT code's and VASP's sizes differed by over a quarter at 3 of 36 sites of Pd and 12 of 55 of Pt.", "At Ca, Pd1, Pd2, Pd3 and Pd4, a coarser mesh of k-points may change the gradient by up to a quarter, or by 0.04 × 10²¹ V/m² where it is small."]}, "run_times": {"this_property": ["Our DFT code, r²SCAN single point with electric field gradients (12 atoms, 864 k-points): 12 s on 16 vCPUs (AMD EPYC).", "Our DFT code, r²SCAN single point with electric field gradients (12 atoms, 500 k-points): 73 s on 4 vCPUs (Intel Xeon).", "Together these used 8.1 vCPU-minutes."]}}